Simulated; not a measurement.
{"formula": "NiCr3(OH)6Cl2", "space_group": "R-3m", "property": "band gap", "method": {"name": "HSE06, without phonons or spin–orbit coupling", "program": "dft", "known_error": "In our tests on 44 magnetic insulators of 3d metals, HSE06 missed the measured gap, mostly an edge of absorption, by 0.7 eV on average, and was usually too wide."}, "notes": ["The least direct gap is taken within one spin.", "Excitations within a partly filled d shell can absorb light far below this gap.", "Coordinates of k are in the reciprocal axes of the conventional cell.", "The remaining notes are on the crystal's structure and ground state.", "r²SCAN+U can choose the wrong magnetic order, or give one to a crystal that really has none."], "caution": "The crystal's structure or ground state is in some doubt; see the notes after the results.", "structure": {"cell": {"a": 7.132, "c": 13.799}, "sites": [["Ni", "3a", 0, 0, 0], ["Cr", "9d", 0.5, 0, 0.5], ["O", "18h", 0.1246, 0.8754, 0.1023], ["H", "18h", 0.1377, 0.8623, 0.5951], ["Cl", "6c", 0, 0, 0.3136]], "relaxed_in": "r²SCAN+U (U = 2.4 eV on Ni and 1 eV on Cr)", "starting_structure": "a calculated one from the Open Quantum Materials Database"}, "values": {"band_gap_eV": 3.71, "gap_type": "between opposite spins", "valence_top_at": "Γ", "conduction_bottom_at": "Γ", "least_direct_gap_eV": 3.8, "least_direct_gap_at": "zone-boundary point k = (0, 0.5, 1)", "sizes_of_the_largest_moments_within_atomic_spheres_μB": {"Cr": 3.16, "Ni": 1.71}}, "ground_state": {"method": "r²SCAN+U", "program": "dft", "energy_above_hull_meV_per_atom": 59, "band_gap_eV": 2.36, "magnetic_order": "ferrimagnetic"}, "notes_on_the_results": {"notes": ["The valence top is in the majority spin, and the conduction bottom in the other.", "The remaining notes are on the crystal's structure and ground state.", "The lowest calculated mixture of competing phases rests on the fitted energy of Ni, with which that metal's compounds are usually off by 0.1 eV for each of its atoms, and seldom by over 0.3. Alloys and other metal-rich compounds of Ni are left out in r²SCAN+U, and one of them might lower the mixture."]}, "run_times": {"this_property": ["HSE06 single point with band energies (18 atoms, 50 k-points, bands at 2 k-points, spin-polarised): 41 s on 16 vCPUs (AMD EPYC)."]}}